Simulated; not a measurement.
{"formula": "Sr6As3N", "space_group": "P2_1/c", "property": "electric field gradients and quadrupole couplings", "method": {"name": "r²SCAN+rVV10", "program": "dft", "known_error": "In our tests on 74 crystals, 83 quadrupole couplings of various elements lay typically 10% from the measured ones, and within 25% four times in five, though small ones can be far off."}, "notes": ["The gradients are for atoms at rest. Vzz is the tensor's principal value of largest size. A coupling is the size of eQVzz/h, for the isotope's tabulated quadrupole moment Q (Stone, IAEA, INDC(NDS)-0833, 2021). A site's number counts its element's sites in the structure's order."], "caution": "Some of these results are doubtful; see the notes after them.", "structure": {"cell": {"a": 7.351, "b": 7.825, "c": 12.866, "beta": 124.93}, "sites": [["Sr", "4e", 0.1516, 0.1761, 0.4422], ["Sr", "4e", 0.2633, 0.7091, 0.4349], ["Sr", "4e", 0.389, 0.0546, 0.2685], ["As", "2a", 0, 0, 0], ["As", "4e", 0.2268, 0.0718, 0.7487], ["N", "2d", 0.5, 0, 0.5]], "relaxed_in": "r²SCAN+rVV10", "starting_structure": "a calculated one from the Alexandria database"}, "values": {"sites": {"Sr1": {"Vzz_1e21_V_per_m2": -11.8, "asymmetry": 0.32, "isotope": "87Sr", "quadrupole_coupling_size_MHz": 87.2, "highest_NQR_line_MHz": 14.4}, "Sr2": {"Vzz_1e21_V_per_m2": -11.2, "asymmetry": 0.27, "isotope": "87Sr", "quadrupole_coupling_size_MHz": 82.6, "highest_NQR_line_MHz": 13.7}, "Sr3": {"Vzz_1e21_V_per_m2": 10.4, "asymmetry": 0.91, "isotope": "87Sr", "quadrupole_coupling_size_MHz": 76.5, "highest_NQR_line_MHz": 11.8}, "As1": {"Vzz_1e21_V_per_m2": 6.17, "asymmetry": 0.64, "Vzz_axis": "at 51° to its shortest bond (to Sr)", "isotope": "75As", "quadrupole_coupling_size_MHz": 46.4, "highest_NQR_line_MHz": 24.7}, "As2": {"Vzz_1e21_V_per_m2": -3.84, "asymmetry": 0.41, "Vzz_axis": "at 19° to its shortest bond (to Sr)", "isotope": "75As", "quadrupole_coupling_size_MHz": 28.9, "highest_NQR_line_MHz": 14.8}, "N": {"Vzz_1e21_V_per_m2": 1.23, "asymmetry": 0.74, "isotope": "14N", "quadrupole_coupling_size_MHz": 0.609, "highest_NQR_line_MHz": 0.57}}}, "ground_state": {"method": "r²SCAN+rVV10", "program": "dft", "energy_above_hull_meV_per_atom": 64, "magnetic_order": "none"}, "notes_on_the_results": {"notes": ["By Löwdin's projections, As1's p orbital along the axis of Vzz holds 1.34 electrons, and the two across it 1.38 each on average; As2's p orbital along the axis of Vzz holds 1.37 electrons, and the two across it 1.34 each on average. These counts move charge from anions to cations, so they compare only between sites with like neighbours, and to about 0.03 electron. In our tests an imbalance of under 0.2 electron followed the gradient poorly.", "Where the asymmetry is near 1, Vzz's sign and axis say little.", "The remaining notes are on the crystal's structure and ground state.", "At its size, the gap in r²SCAN+rVV10 is typically 20 to 40% too narrow, by our tests, and can be under half the real one."]}, "run_times": {"this_property": ["r²SCAN+rVV10 single point with electric field gradients (20 atoms, 72 k-points): 18 s on 16 vCPUs (AMD EPYC).", "r²SCAN+rVV10 single point (20 atoms, 72 k-points): 15 s on 16 vCPUs (AMD EPYC).", "Together these used 8.8 vCPU-minutes."]}}